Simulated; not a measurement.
{"formula": "Ca12Al14O33", "space_group": "I-4", "property": "the gap, split-off energies, and Rashba and valley splittings of an insulator", "method": {"name": "a study of the band edges with spin–orbit coupling, starting from the crystal as relaxed in r²SCAN", "program": "dft", "settings": {"functional": "r2SCAN"}, "run_in": "r²SCAN with spin–orbit coupling", "as_run": ["The DFT code calculated the crystal again in r²SCAN with spin–orbit coupling, self-consistently and with no atom moved."], "in_general": "The DFT code finds the band edges self-consistently with spin–orbit coupling, on the ground state's structure. A Rashba or other linear coefficient is half the slope at which the spins' branches part, from where time reversal joins them. In r²SCAN, split-off energies lie typically 5% under the measurements in Carrier and Wei (arXiv:cond-mat/0403409). One giant Rashba splitting matches Sakano's photoemission (arXiv:1205.3005). The gaps are too narrow. The DFT code gives the levels and spins. Our own scripts take their differences and slopes, and take the crystal field out of a split-off energy by Hopfield's model.", "caveats": ["The real crystal has an extra oxide ion in a sixth of its cages, at random. This is an ordered model of it."]}, "notes": ["The DFT code calculated the crystal again in r²SCAN with spin–orbit coupling, self-consistently and with no atom moved."], "values": {"band_gap_with_spin–orbit_coupling_in_r²SCAN_in_eV": 2.25, "split-off_energy_of_the_valence_edge_in_r²SCAN_in_eV": null, "spin_splitting_at_the_valence_edge_in_r²SCAN_in_meV": 0, "linear_coefficient_of_the_valence_edge's_spin_splitting_in_r²SCAN_in_eV_Å": 0.0, "share_of_Rashba's_pattern_in_the_valence_edge's_spins_in_r²SCAN_in_%": 0, "share_of_the_valence_edge's_spins_on_one_axis_in_r²SCAN_in_%": null, "overall_share_of_the_valence_edge's_spins_on_one_axis_in_r²SCAN_in_%": null, "split-off_energy_of_the_conduction_edge_in_r²SCAN_in_eV": null, "spin_splitting_at_the_conduction_edge_in_r²SCAN_in_meV": 0, "linear_coefficient_of_the_conduction_edge's_spin_splitting_in_r²SCAN_in_eV_Å": 0.0, "share_of_Rashba's_pattern_in_the_conduction_edge's_spins_in_r²SCAN_in_%": 0, "share_of_the_conduction_edge's_spins_on_one_axis_in_r²SCAN_in_%": null, "overall_share_of_the_conduction_edge's_spins_on_one_axis_in_r²SCAN_in_%": null, "valley_splitting_of_the_valence_edge_in_r²SCAN_in_meV": 0}, "structure": {"cell": {"a": 12.002, "c": 11.903}, "sites": [["Ca", "4e", 0, 0, 0.3213], ["Ca", "4f", 0, 0.5, 0.5144], ["Ca", "8g", 0.1113, 0.2468, 0.1227], ["Ca", "8g", 0.1352, 0.7543, 0.6232], ["Al", "2a", 0, 0, 0], ["Al", "2c", 0, 0.5, 0.25], ["Al", "8g", 0.0165, 0.7692, 0.8567], ["Al", "8g", 0.0181, 0.7304, 0.3925], ["Al", "8g", 0.1259, 0.2504, 0.6256], ["O", "2b", 0, 0, 0.5], ["O", "8g", 0.0353, 0.192, 0.7232], ["O", "8g", 0.0373, 0.308, 0.5249], ["O", "8g", 0.058, 0.5972, 0.3411], ["O", "8g", 0.0594, 0.8932, 0.9207], ["O", "8g", 0.0675, 0.3181, 0.9364], ["O", "8g", 0.0691, 0.1938, 0.3068], ["O", "8g", 0.1473, 0.7114, 0.816], ["O", "8g", 0.1534, 0.7797, 0.4273]], "relaxed_in": "r²SCAN", "starting_structure": "a calculated one from the Alexandria database"}, "notes_on_the_results": {"notes": ["Band gap with the coupling: 2.25 eV, direct, at Γ, against 2.26 eV without it.", "Without the coupling, neither edge is a threefold level that lies clear of the other bands, so no split-off energy is given.", "Spins at the valence edge: the band's two branches lie within 1 meV of each other. Near Γ they have no splitting that is linear in k, or one with a coefficient under 0.05 eV Å.", "Spins at the conduction edge: the band's two branches lie within 1 meV of each other. Near Γ they have no splitting that is linear in k, or one with a coefficient under 0.05 eV Å."]}, "run_times": {"this_calculation": ["r²SCAN+SOC single point with band energies (59 atoms, 16 k-points, with a search for the band edges over many further k-points): 3.7 min on 16 vCPUs (AMD EPYC)."]}}